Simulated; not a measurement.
{"material": "rutile TiO₂ with 1 Bi for Ti and 1 F for O in 16 formula units, in the lowest arrangement found, stress-free", "wanted": "its permittivity, soft modes and gap, as a capacitor's dielectric", "series": ["rutile TiO₂ with 1 M for Ti and 1 F for O in 16 formula units, in the lowest arrangement found, stress-free: M changes", "rutile TiO₂ with n times 1 Bi for Ti and 1 F for O, in the lowest arrangement found, stress-free: the share changes", "rutile TiO₂ with 1 Bi for Ti in 16 formula units, made neutral, in the lowest arrangement found, stress-free: what makes it neutral changes"], "method": "Plane-wave PAW DFT in VASP 6.6.1 (a patched build, r10 and r13), at 0 K and without spin, in a neutral periodic cell, Ti₁₅BiO₃₁F. It has a cutoff of 600 eV, mostly the GW potentials, a correction for Pulay stress, and 8 k-points, moved a quarter of a step off Γ. The learned potential PET-MAD relaxed all 8 distinct arrangements of the added and missing atoms. It then searched for distortions from 178 shaken starts, and PBEsol relaxed its lowest 6 minima and went on from the lowest. The arrangements had two searches, of which the second and longer favoured symmetric ones, and replaced the first only if PBEsol put it 3 meV per formula unit lower. Each functional relaxed the atoms and the lattice itself, and went on downhill wherever a vibration at Γ was unstable, alone or with a strain, whose stiffness was taken from the learned potential. So only distortions with this cell's period were tried. Force constants are by central differences: along all 141 directions in PBEsol, and along the soft and polar ones (20 in r²SCAN+rVV10 and 23 in the LDA) in the others, with PBEsol's between the rest. Optical permittivities and Born charges are by perturbation theory, which VASP doesn't have for meta-GGAs. So each permittivity that is labelled r²SCAN+rVV10 has that functional's structure and forces, but PBEsol's optical part and Born charges on that structure. For fields of 1 MV/cm, the atoms are relaxed at fixed strain under the field's forces on their zero-field Born charges, with the symmetry that the field leaves. Gaps are on a finer mesh through Γ. A hybrid's is for the r²SCAN+rVV10 structure, as PBEsol's gap there plus the hybrid's change from it on a coarse mesh. The dielectric-dependent hybrid is PBE0 with its share of exact exchange set to 1 over PBEsol's mean optical permittivity there.", "definitions": "Permittivities are relative and at fixed strain, for one domain with classical ions at 0 K, and have no part from moving walls, hopping defects or carriers. a, b and c are the conventional axes of the ideal rutile structure, as this cell deforms them. Where it shears them, values along a, b and c are along the three perpendicular directions that lie nearest to them. A mean is a third of the trace. A numerical range is for every force constant being 0.1 eV/Å² stiffer or softer, and a permittivity is given as over a value where a direction that carries a dipole is too flat to resolve. The permittivity between two fields is the change in electric displacement over the change in field, each applied to the relaxed cell. An axis's soft mode is the lowest transverse vibration that gives at least a tenth of the ions' permittivity along it, or else the one that gives most. Where several give about a tenth, a slight change in the forces can change which that is. A negative frequency is an imaginary one. A polar distortion is one that allows a polarisation which the ions on their ideal sites wouldn't, and may be only a dopant's off-centring. Shifts are from the nearest ideal sites, less the anions' mean shift. Their polarisation has no part from the electrons, and includes that of the atoms that move around a dopant or vacancy, which isn't ferroelectricity. Space groups hold within 0.012 Å, and coordinations are Hoppe's effective ones. A cell's framework is the bonds of the cations on Ti's sites, up to 1.3 times each one's mean length. The cell counts as its phase while it keeps most of the ideal framework's bonds, gains few others, and keeps roughly its shape, so it may be tilted, distorted, or rebuilt around a dopant.", "known_errors": ["Against measurements, where the first method is judged by marks that were set beforehand. In these checks alone, a cell with any polar distortion counts as having a 1/ε of 0, since none of the measured crystals is ferroelectric.", "1/ε of rutile, anatase, SnO₂ and GeO₂ at room temperature, in r²SCAN+rVV10, PBEsol and the LDA: 7 values are off by a mean 27%, 31% and 21%, or with signs −23%, −31% and −19% (mark 20%). That misses.", "1/ε of rutile, titanates and BaZrO₃ under 50 K, in r²SCAN+rVV10, PBEsol and the LDA: 6 values are off by a mean 32%, 49% and 31%, or with signs −27%, −49% and −2.7% (mark 20%). That misses.", "1/ε between undoped oxides or their axes, in r²SCAN+rVV10, PBEsol and the LDA: 20 changes are off by 23%, 24% and 26% of their mean size (mark 50%); the sign is right in 20, 20 and 20 of 20 (mark 80%). That passes. Scored again afterwards, with each polar cell's own permittivity: 20 changes are off by 24%, 26% and 26% of their mean size; the sign is right in 20, 19 and 20 of 20.", "1/ε with doping or alloying, in rutile, perovskites and MgO, where Al in rutile has only a sign, in r²SCAN+rVV10, PBEsol and the LDA: 7 changes are off by 132%, 122% and 136% of their mean size (mark 50%); the sign is right in 8, 5 and 7 of 10 (mark 80%). That misses. Scored again afterwards, with each polar cell's own permittivity: 7 changes are off by 62%, 72% and 63% of their mean size; the sign is right in 8, 6 and 7 of 10.", "SrTiO₃'s permittivity between ±1 MV/cm at room temperature, from a fit that is probably extrapolated, and which of two directions in rutile a field lowers more, in r²SCAN+rVV10, PBEsol and the LDA: 1 value is off by 39%, 54% and 17%, or with signs 39%, 54% and 17% (mark 30%); the sign is right in 1, 1 and 1 of 1 (mark 100%). That misses.", "Undoped oxides' soft modes at room temperature, in r²SCAN+rVV10, PBEsol and the LDA: 11 values are off by a mean 17%, 27% and 15%, or with signs −14%, −27% and −9% (mark 15%). That misses.", "Undoped oxides' lattice constants at room temperature, in r²SCAN+rVV10, PBEsol and the LDA: 12 values are off by a mean 0.2%, 0.3% and 1.2%, or with signs −0.2%, −0.3% and −1.2% (mark 0.5%). That passes.", "Undoped oxides' optical permittivity, which for the first method is PBEsol's on its structure, in r²SCAN+rVV10, PBEsol and the LDA: 7 values are off by a mean 15%, 16% and 15%, or with signs 15%, 16% and 15% (mark 10%). That misses.", "Undoped oxides' gaps, mostly optical ones, in HSE06, the dielectric-dependent hybrid, r²SCAN+rVV10, PBEsol and the LDA: 18 values are off by a mean 8%, 6%, 29%, 42% and 40%, or with signs −2.6%, 3.0%, −29%, −42% and −40% (mark 10%); 11 changes are off by 38%, 20%, 38%, 48% and 43% of their mean size (mark 50%); the sign is right in 10, 11, 10, 9 and 10 of 11 (mark 80%). That passes.", "Undoped rutile TiO₂ is much too soft here. Its permittivity in r²SCAN+rVV10 is about 270 along a and 440 along c, against a measured 90 and 167 at room temperature, and 115 and 251 at 4 K (Samara and Peercy). So it probably turns polar too readily with strain or dopants. In PBEsol even the stress-free crystal distorts, by its vibration at (½, ½, ¼), which the real one doesn't.", "A ferroelectric cell's permittivity is that of one frozen domain. So a dopant or strain that makes it more polar can lower it here, and yet raise it at room temperature, by bringing the Curie point nearer. No such permittivity has a check against measurements.", "A finer k-mesh moved a soft mode's force constant by up to 0.1 eV/Å² in rutile, anatase and SrTiO₃, which is about 3% of a permittivity of 100, and 30% of one of 1,000. Equivalent axes can differ by as much. Four cases were repeated whole on finer meshes, which moved their gaps by under 1%.", "In the first 63 repeats in Quantum ESPRESSO, with other potentials, PBEsol's 1/ε differed by a median 3%. Soft crystals differed more: KTaO₃'s permittivity was about 330 here and 2,500 there, and BaO's 109 and 75.", "A doped cell is one arrangement, and not an average over them. So the arrangement, and the cell's shape, can decide the sign of a change, and of a trend with the share.", "The learned potential slightly favours polar forms. Of the first 135 cells that were searched again from another seed, two ended lower, by 1 and 4 meV per formula unit. "], "doubts": ["Some of these results are doubtful; see the notes after them."], "principal_static_permittivities": {"PBEsol": [38.5, 280, 394]}, "its_share_of_the_ions'_permittivity": {"PBEsol": [0.58, 0.56, 0.69]}, "the_cell's_lowest_and_highest_optical_vibration_per_cm": {"PBEsol": [36, 804]}, "gap_eV": {"PBEsol": 1.68, "HSE06": 2.7, "dielectric-dependent hybrid": 2.59}, "dielectric-dependent_hybrid's_share_of_exact_exchange": 0.135, "space_group": {"r²SCAN+rVV10": "Fmm2, whose arrangement is itself polar", "PBEsol": "P1, with a polar distortion", "LDA": "Fmm2, whose arrangement is itself polar"}, "a_b_c_A": {"PBEsol": [4.645, 4.648, 2.995]}, "angles_deg": {"PBEsol": [90.1, 89.9, 91.4]}, "volume_per_formula_unit_A3": {"PBEsol": 32.31}, "polarisation_of_the_ions'_shifts_by_formal_charges_uC_per_cm2": {"PBEsol": 11.1}, "changes": {"from": "rutile TiO₂, stress-free", "the gap, in eV": {"PBEsol": -0.19, "HSE06": -0.7, "dielectric-dependent hybrid": -0.41, "methods_agree_on_the_sign": "yes"}}, "a_further_search": "A search three times as long as the first, from another seed, ended no more than 0.5 meV per formula unit lower in PBEsol.", "notes_on_the_results": {"doubts": ["In r²SCAN+rVV10, PBEsol and the LDA a vibration that carries a dipole is so soft that the static permittivity along c (the most polarisable axis in PBEsol) is uncertain by more than 20%.", "The cell has a polar distortion in PBEsol but not in r²SCAN+rVV10 and the LDA, so their static permittivities may lie on opposite sides of a polar instability.", "In r²SCAN+rVV10, PBEsol and the LDA the cell is polar, so its permittivity may be a frozen ferroelectric's, and far from that at room temperature."]}, "run_times": ["a search with the learned potential PET-MAD, 4 runs (48 atoms): 169 to 531 s each on 16 vCPUs (AMD EPYC, Intel Xeon).", "a search with the learned potential PET-MAD, 3 runs (48 atoms): 190 to 387 s each on 32 vCPUs (AMD EPYC, Intel Xeon).", "PBEsol relaxation in VASP, 27 runs (48 atoms): 159 to 1,331 s each on 32 vCPUs (AMD EPYC, Intel Xeon).", "PBEsol forces on displaced atoms in VASP, 31 runs (48 atoms): 1,448 to 4,856 s each on 32 vCPUs (AMD EPYC, Intel Xeon).", "r²SCAN+rVV10 relaxation in VASP, 11 runs (48 atoms): 772 to 2,163 s each on 32 vCPUs (AMD EPYC, Intel Xeon).", "PBEsol permittivity and Born charges by perturbation theory in VASP, 3 runs (48 atoms): 2,086 to 6,870 s each on 32 vCPUs (AMD EPYC, Intel Xeon).", "r²SCAN+rVV10 forces on displaced atoms in VASP, 22 runs (48 atoms): 814 to 2,526 s each on 32 vCPUs (AMD EPYC, Intel Xeon).", "LDA relaxation in VASP, 5 runs (48 atoms): 127 to 2,076 s each on 32 vCPUs (AMD EPYC, Intel Xeon).", "LDA forces on displaced atoms in VASP, 13 runs (48 atoms): 357 to 2,570 s each on 32 vCPUs (AMD EPYC, Intel Xeon).", "r²SCAN+rVV10 relaxation under constant forces in VASP, 3 runs (48 atoms): 1,818 to 4,362 s each on 32 vCPUs (AMD EPYC, Intel Xeon).", "r²SCAN+rVV10 levels on a fine mesh in VASP (48 atoms): 1,311 s on 32 vCPUs (Intel Xeon).", "PBEsol relaxation under constant forces in VASP, 3 runs (48 atoms): 1,281 to 1,369 s each on 32 vCPUs (AMD EPYC, Intel Xeon).", "PBEsol levels on a fine mesh in VASP, 4 runs (48 atoms): 709 to 1,189 s each on 32 vCPUs (AMD EPYC, Intel Xeon).", "LDA permittivity and Born charges by perturbation theory in VASP (48 atoms): 7,394 s on 32 vCPUs (Intel Xeon).", "LDA relaxation under constant forces in VASP, 2 runs (48 atoms): 531 to 1,227 s each on 32 vCPUs (AMD EPYC, Intel Xeon).", "LDA levels on a fine mesh in VASP (48 atoms): 1,008 s on 32 vCPUs (Intel Xeon).", "HSE06 single point in VASP, 3 runs (48 atoms): 959 to 2,525 s each on 32 vCPUs (AMD EPYC, Intel Xeon).", "dielectric-dependent hybrid single point in VASP (48 atoms): 2,478 s on 32 vCPUs (AMD EPYC)."]}